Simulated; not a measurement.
{"reaction": "InMe2(dmp) + NH3 → InMe2(NH2) + NMe2Pr", "what": "Exchange of dmp in (3-dimethylaminopropyl)dimethylindium (DADI) with NH3, in the gas", "ligands": {"Me": "methyl", "dmp": "3-dimethylaminopropyl", "NH2": "amido"}, "about": "Each species is calculated as one uncharged molecule in vacuum, in its lowest form found, whatever its form in a real solid, liquid or vapour. Molecules are chosen to fill series, and some have never been made.", "series": ["Exchange of X in InMe2X with NH3, in the gas", "Exchange of dmp in InMe2(dmp) with a co-reactant, in the gas"], "method": {"program": "The DFT code, in Gaussian basis sets, with all electrons and scalar relativity (X2C).", "structures": "Shapes, conformers and spins were searched with the learned potential OrbMol-v2. The lowest few of each spin were then relaxed in PBE0-D3(BJ), which also gave the harmonic vibrations. That used x2c-TZVPPall on C and H, and the energies' basis on other atoms.", "energies": "Single points on those structures, each with a search for lower electronic states, in x2c-TZVPPall (quadruple zeta from K on) with added diffuse functions, and with no counterpoise correction. Open shells are unrestricted, and so is a singlet where that lowers it. Each species has the spin that is lowest in ωB97M-V, which is the main method. ωB97M(2) is a double hybrid.", "CCSD(T)": "On restricted Hartree–Fock orbitals, in x2c-TZVPPall, plus MP2's change on going to x2c-QZVPPall with added diffuse functions. Hf to Hg instead have cc-pwCVTZ-PP and cc-pwCVQZ-PP, with core potentials. The valence is correlated, with any shells just under it, and the rest is frozen. It isn't extrapolated to a complete basis.", "thermal_terms": "An ideal gas at 1 bar, of rigid rotors with PBE0-D3(BJ)'s unscaled harmonic vibrations. The entropy of modes under about 100 cm⁻¹ is damped by Grimme's formula. Only one conformer counts, so entropies and free energies of floppy molecules are rough. All the methods share these terms, and the spin–orbit shift.", "charges_and_bond_orders": "Intrinsic charges and spin populations come from the DFT code's own form of intrinsic atomic orbitals, and bond orders are Wiberg–Mayer indices in similar orbitals.", "spin_orbit_coupling": "Its shift is that of self-consistent two-component PBE0, in a triple-zeta basis with spin–orbit core potentials on heavy atoms. A light degenerate radical has its first-order lowering instead, and a free F, Cl or Br atom has its hydride's shift plus that lowering (an atom's from the DFT code's built-in PBE atom)."}, "check_against_measurements": "This reaction counts as unchecked, as the check had too few cases like it. On 30 measured exchange enthalpies (nearly all the mean, per ligand, of replacing all of a centre's halides, methyls or hydrides with HF or water), ωB97M-V is off by a mean of 5 kJ/mol (11%), and passes the marks that were set beforehand.", "check_of_the_search": "Of 139 random reactions that were searched again, with 2.5 times the effort and other random starts, 0 of 263 species and 2 of 32 saddles came out over 4 kJ/mol lower. The largest fall in a barrier was 41 kJ/mol (13%). The reaction enthalpies moved by a mean of 0.1 kJ/mol (0.04%). That leaves out 1 whose repeat hadn't ended.", "products_less_reactants": {"enthalpy_at_298_K_kJ_per_mol": {"ωB97M-V": 24.6, "PBE0-D3(BJ)": 21.7, "r²SCAN-D4": 19.2, "ωB97M(2)": 25.7, "CCSD(T)": 28.8}, "agreement": "The 5 values agree on its sign. They span 10 kJ/mol, or 39% of ωB97M-V's.", "its_parts_kJ_per_mol": {"ωB97M-V electronic energy": 26.0, "spin–orbit shift": 0.1, "PBE0-D3(BJ) zero-point energy": -1.2, "heating to 298 K": -0.2}, "PBE0-D3(BJ)_entropy_at_298_K_J_per_mol_K": 60, "ωB97M-V_Gibbs_energy_at_1_bar_kJ_per_mol": {"298 K": 7, "500 K": -4, "700 K": -15}, "D3(BJ)_dispersion's_part_of_PBE0's_value_kJ_per_mol": 16.9}, "barrier": {"path": "One step, in the reactant's spin, in which one molecule of the co-reactant binds to the centre, and passes a hydrogen to the leaving ligand's donor atom. No other mechanism was searched, and one may be faster. Any complex of the two reactants isn't calculated here. Where a Lewis acid meets a base such as NH3 or H2O, the barrier from their complex can be higher by 100 kJ/mol or more.", "search": "It's the lowest found in 16 tries with the learned potential OrbMol-v2, refined in PBE0-D3(BJ). Only the potential's own saddle, which lies close by, was followed downhill to both sides.", "check_against_measurements": "This kind of step is unchecked, as the check had no such case. A check on 9 measured activation energies (of β-hydride elimination from alkyls of B, Al and Ga, and of the decay of SiH4, Si2H6 and GeH4) missed its marks, as only 5 gave a saddle in PBE0. With ωB97M-V added for such saddles, 9 of the same cases give one, and ωB97M-V is off by a mean of 10 kJ/mol (6.3%), and most on Si2H6, whose saddle lies under its products. Its changes between like molecules are 83% off, and too few are clear for a verdict.", "from_the_separate_reactants_to_the_saddle_without_tunnelling": {"enthalpy_at_298_K_kJ_per_mol": {"ωB97M-V": 112.2, "PBE0-D3(BJ)": 101.5, "r²SCAN-D4": 92.7, "ωB97M(2)": 115.6, "CCSD(T)": 115.9}, "agreement": "The 5 values agree on its sign. They span 23 kJ/mol, or 21% of ωB97M-V's.", "its_parts_kJ_per_mol": {"ωB97M-V electronic energy": 122.4, "spin–orbit shift": 0.2, "PBE0-D3(BJ) zero-point energy": -6.5, "heating to 298 K": -4.0}, "PBE0-D3(BJ)_entropy_at_298_K_J_per_mol_K": -154, "ωB97M-V_Gibbs_energy_at_1_bar_kJ_per_mol": {"298 K": 158, "500 K": 189, "700 K": 220}, "D3(BJ)_dispersion's_part_of_PBE0's_value_kJ_per_mol": -12.0}, "saddle_in_PBE0-D3(BJ)": {"imaginary_wavenumber_cm⁻¹": 1419, "breaking": [{"bond": "N–H", "length_Å": 1.255, "order": 0.46}, {"bond": "In–C", "length_Å": 2.797, "order": 0.2}], "forming": [{"bond": "C–H", "length_Å": 1.476, "order": 0.38}, {"bond": "In–N", "length_Å": 2.234, "order": 0.47}], "moving_hydrogen's_intrinsic_charge_e": 0.26, "centre's_intrinsic_charge_e": 0.99, "atoms_Å": "In 0.000 0.000 0.000; C 1.221 -0.808 -1.607; H 1.262 -1.893 -1.485; H 2.243 -0.429 -1.556; H 0.823 -0.597 -2.602; C -2.102 -0.294 0.400; H -2.562 0.641 0.723; H -2.228 -1.023 1.202; H -2.633 -0.660 -0.480; C 0.326 1.975 1.954; C 0.373 3.266 1.155; C -0.489 3.230 -0.090; N -0.087 2.207 -1.060; C -1.084 2.099 -2.116; C 1.213 2.520 -1.641; H 0.896 2.131 2.881; H -0.706 1.797 2.290; H 1.404 3.522 0.885; H 0.015 4.125 1.740; H -0.495 4.211 -0.592; H -1.520 3.007 0.200; H -0.798 1.313 -2.816; H -2.052 1.847 -1.683; H -1.181 3.043 -2.671; H 1.201 3.512 -2.113; H 1.466 1.774 -2.392; H 1.983 2.507 -0.873; N 1.247 -0.564 1.765; H 0.993 0.659 1.875; H 0.854 -1.146 2.495; H 2.211 -0.838 1.620"}}, "rates": {"method": "Transition-state theory for this one path, with no tunnelling or recrossing, for a free precursor molecule in 100 Pa of the co-reactant. It's capped where the step or its reverse would outrun the collisions of hard spheres 5 Å across. Where the two bind by over about 90 kJ/mol, most of the precursor can be held as their complex, and reacts more slowly than this. It's the forward rate alone, in the high-pressure limit, so a small molecule at a reactor's pressure can be far slower, and a surface far faster. The rates aren't checked against measurements, and an error of 10 kJ/mol changes one 8-fold at 300 °C. The methods share their entropies, whose error can be tenfold too, and isn't in the spread.", "200 °C": {"log10_of_the_rate_per_s": {"ωB97M-V": -10.4, "PBE0-D3(BJ)": -9.3, "r²SCAN-D4": -8.3, "ωB97M(2)": -10.8, "CCSD(T)": -10.9}, "spread_across_methods_in_powers_of_ten": 2.6, "in_ωB97M-V": {"set_by": "the saddle", "ΔH_kJ_per_mol": 113, "log10_of_the_prefactor_of_exp(−ΔH/RT)_per_s": 2.1}}, "300 °C": {"log10_of_the_rate_per_s": {"ωB97M-V": -8.2, "PBE0-D3(BJ)": -7.2, "r²SCAN-D4": -6.4, "ωB97M(2)": -8.5, "CCSD(T)": -8.5}, "spread_across_methods_in_powers_of_ten": 2.1, "in_ωB97M-V": {"set_by": "the saddle", "ΔH_kJ_per_mol": 114, "log10_of_the_prefactor_of_exp(−ΔH/RT)_per_s": 2.2}}, "400 °C": {"log10_of_the_rate_per_s": {"ωB97M-V": -6.6, "PBE0-D3(BJ)": -5.8, "r²SCAN-D4": -5.1, "ωB97M(2)": -6.9, "CCSD(T)": -6.9}, "spread_across_methods_in_powers_of_ten": 1.8, "in_ωB97M-V": {"set_by": "the saddle", "ΔH_kJ_per_mol": 115, "log10_of_the_prefactor_of_exp(−ΔH/RT)_per_s": 2.4}}}, "species": [{"species": "InMe2(dmp)", "name": "(3-dimethylaminopropyl)dimethylindium (DADI)", "formula": "C7H18InN", "spin": "singlet", "starts_relaxed": {"by the learned potential": 24, "by DFT, until clearly higher": 1}, "in_PBE0-D3(BJ)": {"bonds_to_the_centre": [{"ligand": "Me", "count": 2, "distances_Å": {"In–C": 2.176}, "bond_order": 0.83, "relaxed_force_constant_N_per_m": 178, "ligand's_intrinsic_charge_e": -0.36}, {"ligand": "dmp", "count": 1, "binds": "by 2 of its 2 possible donor atoms", "distances_Å": {"In–C": 2.196, "In–N": 2.426}, "sum_of_those_bonds'_orders": 1.1, "ligand's_intrinsic_charge_e": -0.16}], "angles_degrees": {"C–In–C": [119, 120], "C–In–N": [81, 101]}, "centre's_charge_e": {"intrinsic": 0.88, "Bader": 1.26}, "dipole_moment_D": 3.26, "highest_filled_level_eV": -6.17, "orbital_gap_eV": 5.82, "zero_point_energy_kJ_per_mol": 626.5, "entropy_at_298_K_J_per_mol_K": 488, "strongest_harmonic_infrared_bands_[cm⁻¹,km/mol]": [[716, 55], [3003, 116], [3021, 89], [3042, 55], [3129, 73]], "atoms_Å": "In 0.000 0.000 0.000; C 1.605 -1.017 -1.061; H 1.815 -1.979 -0.589; H 2.527 -0.433 -1.053; H 1.329 -1.215 -2.099; C -2.015 -0.818 -0.120; H -2.750 -0.123 0.290; H -2.079 -1.745 0.453; H -2.291 -1.049 -1.151; C 0.456 1.481 1.556; C 0.700 2.809 0.846; C -0.303 3.053 -0.271; N -0.245 2.022 -1.318; C -1.458 2.028 -2.123; C 0.920 2.203 -2.176; H 1.318 1.201 2.162; H -0.399 1.567 2.233; H 1.715 2.839 0.436; H 0.638 3.665 1.530; H -0.168 4.046 -0.725; H -1.311 3.022 0.152; H -1.403 1.243 -2.878; H -2.323 1.834 -1.489; H -1.597 2.992 -2.632; H 0.873 3.164 -2.706; H 0.964 1.396 -2.907; H 1.834 2.171 -1.586"}}, {"species": "NH3", "name": "ammonia", "formula": "H3N", "smiles": "N", "spin": "singlet"}, {"species": "InMe2(NH2)", "name": "amidodimethylindium", "formula": "C2H8InN", "spin": "singlet", "starts_relaxed": {"by the learned potential": 24, "by DFT, until clearly higher": 1}, "in_PBE0-D3(BJ)": {"bonds_to_the_centre": [{"ligand": "Me", "count": 2, "distances_Å": {"In–C": 2.149}, "bond_order": 0.86, "relaxed_force_constant_N_per_m": 194, "ligand's_intrinsic_charge_e": -0.32}, {"ligand": "NH2", "count": 1, "distances_Å": {"In–N": 2.024}, "bond_order": 0.97, "relaxed_force_constant_N_per_m": 280, "ligand's_intrinsic_charge_e": -0.4}], "angles_degrees": {"C–In–C": [133], "C–In–N": [114]}, "centre's_charge_e": {"intrinsic": 1.03, "Bader": 1.35}, "dipole_moment_D": 0.43, "highest_filled_level_eV": -6.58, "orbital_gap_eV": 6.01, "zero_point_energy_kJ_per_mol": 249.8, "entropy_at_298_K_J_per_mol_K": 380, "strongest_harmonic_infrared_bands_[cm⁻¹,km/mol]": [[166, 47], [526, 40], [592, 93], [725, 54], [739, 47]], "atoms_Å": "In 0.000 0.000 0.000; C -0.190 -1.959 -0.862; H -1.208 -2.338 -0.782; H 0.094 -1.927 -1.915; H 0.481 -2.651 -0.351; C -1.341 1.213 1.161; H -1.426 2.202 0.711; H -0.945 1.332 2.171; H -2.332 0.767 1.225; N 1.791 0.876 -0.352; H 2.546 0.448 -0.861; H 2.064 1.782 -0.010"}}, {"species": "NMe2Pr", "name": "N,N-dimethylpropylamine", "formula": "C5H13N", "smiles": "CCCN(C)C", "spin": "singlet"}], "run_times": ["search over shapes, conformers and spins, with the learned potential OrbMol-v2, 4 runs (4 to 27 atoms): 11 to 131 s each on 4 vCPUs (AMD EPYC).", "PBE0-D3(BJ) relaxations and vibrations, in the DFT code (27 atoms): 184 s on 16 vCPUs (AMD EPYC).", "single points in four functionals, with PBE0's charges and bond orders, in the DFT code, 2 runs (27 to 31 atoms): 122 to 177 s each on 16 vCPUs (AMD EPYC).", "PBE0-D3(BJ) relaxations and vibrations, in the DFT code, 2 runs (4 to 12 atoms): 7 to 56 s each on 4 vCPUs (AMD EPYC).", "single points in four functionals, with PBE0's charges and bond orders, in the DFT code, 2 runs (4 to 12 atoms): 15 to 79 s each on 4 vCPUs (AMD EPYC).", "PBE0-D3(BJ) relaxations and vibrations, in the DFT code (19 atoms): 74 s on 8 vCPUs (AMD EPYC).", "single points in four functionals, with PBE0's charges and bond orders, in the DFT code (19 atoms): 62 s on 8 vCPUs (AMD EPYC).", "PBE0 single points without and with spin–orbit coupling, in the DFT code, 2 runs (27 to 31 atoms): 22 s each on 8 vCPUs (AMD EPYC).", "CCSD(T) in a triple-zeta basis, and MP2 in a quadruple-zeta one, in the DFT code (27 atoms): 31 s on one H200.", "PBE0 single points without and with spin–orbit coupling, in the DFT code, 3 runs (4 to 19 atoms): 3 to 15 s each on 4 vCPUs (AMD EPYC).", "CCSD(T) in a triple-zeta basis, and MP2 in a quadruple-zeta one, in the DFT code (4 atoms): 3 s on 4 vCPUs (AMD EPYC).", "CCSD(T) in a triple-zeta basis, and MP2 in a quadruple-zeta one, in the DFT code, 2 runs (12 to 19 atoms): 18 to 155 s each on 16 vCPUs (AMD EPYC).", "search for the saddle point, with the learned potential OrbMol-v2 (31 atoms): 734 s on 4 vCPUs (AMD EPYC).", "PBE0-D3(BJ) saddle search and vibrations, in the DFT code (31 atoms): 244 s on 16 vCPUs (AMD EPYC).", "CCSD(T) in a triple-zeta basis, and MP2 in a quadruple-zeta one, in the DFT code (31 atoms): 52 s on one H100."]}